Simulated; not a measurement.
{"formula": "MgZnGa4", "space_group": "Pmmm", "property": "orbital make-up of the electronic states", "method": {"name": "r²SCAN, with Löwdin's projections of the states", "program": "our DFT code", "known_error": "In our tests on 61 crystals, our DFT code and VASP agreed within 0.05 eV on a centre and 1 point on a share nine times in ten, but another choice of orbitals often changes a share by 10 to 60% of itself, and typically moves a centre by 0.1 eV, or by 0.3 for an early metal's d and 0.7 for a metal's p."}, "notes": ["Our DFT code projects the states on free atoms' orbitals, made orthogonal by Löwdin's method, and our own script averages over energy, so counts and shares are approximate.", "A shell's centre is the mean energy of the middle 80% of its filled states, over all its element's atoms, and its marks are the means around their 10% and 90% points. Its count includes its share of the bonds, so a formally empty shell has one too.", "In our tests against measurement (in arXiv:1505.05245 and arXiv:2007.11150), r²SCAN put the d states of Zn and Cd 1.6 to 3.2 eV too high.", "Energies are from the Fermi level, and states are counted down to −17 eV. A shell may have gaps between its marks, so its centre is a mean and needn't be a level. Weight in a distant band can pull a mark far out, and the centre too.", "Densities of states are of both spins, and are converged to about 5%, except beside narrow peaks and in dips. Those at the Fermi level are averaged over about 0.1 eV, so beside a steep edge they take in its tail.", "The rest of the states lies in shells that aren't named, such as most elements' outer s, or in no orbital, as between the atoms. Most metals' empty p shells aren't projected on, so their neighbours' counts and shares take in part of that weight."], "values": {"filled_shells": {"Zn 3d": {"electrons_per_atom": 9.9, "centre_eV": -7.82, "lower_mark_eV": -8.2, "upper_mark_eV": -7.4}, "Ga 4s": {"electrons_per_atom": 1.3, "centre_eV": -5.69, "lower_mark_eV": -10.0, "upper_mark_eV": -1.2}, "Ga 4p": {"electrons_per_atom": 2.3, "centre_eV": -4.03, "lower_mark_eV": -8.9, "upper_mark_eV": -0.7}}, "states_at_the_fermi_level_per_eV_per_atom": 0.34, "mean_states_per_eV_per_atom_in_ranges_from_the_fermi_level": {"−1.5 to 0 eV": 0.34, "−0.3 to 0 eV": 0.34, "0 to 0.3 eV": 0.35, "0 to 1.5 eV": 0.34}, "shares_at_the_fermi_level_percent": {"Ga 4p": 61, "Ga 4s": 22, "Zn 3d": 1, "the rest": 17}, "states_at_the_fermi_level_per_eV_per_atom_of_its_element": {"Zn 3d": 0.011, "Ga 4s": 0.11, "Ga 4p": 0.31}}, "structure": {"cell": {"a": 3.116, "b": 3.905, "c": 8.609}, "sites": [["Mg", "1a", 0, 0, 0], ["Zn", "1h", 0.5, 0.5, 0.5], ["Ga", "2q", 0, 0, 0.3412], ["Ga", "2t", 0.5, 0.5, 0.1853]], "relaxed_in": "r²SCAN", "starting_structure": "a calculated one from the Alexandria database"}, "ground_state": {"method": "r²SCAN", "program": "our DFT code", "energy_above_hull_meV_per_atom": 112, "magnetic_order": "none"}, "notes_on_the_results": {"notes": ["Within 1.5 eV of the Fermi level the density of states, per eV and atom and averaged over about 0.1 eV, is highest (0.39) at the upper end of that range. Within 1.5 eV of the Fermi level it is lowest (0.32) at +0.55 eV.", "The remaining notes are on the crystal's structure and ground state.", "The crystal's relaxation began in space group P2/m with 6 atoms in the primitive cell, and ended within 0.03 Å of the higher symmetry of space group Pmmm."]}, "run_times": {"this_property": ["Our DFT code, r²SCAN single point with density of states (6 atoms, 396 k-points, 2,856-point k-mesh for the density of states): 15 s on 16 vCPUs (AMD EPYC)."]}}